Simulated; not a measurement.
{"formula": "CsPbCl3", "space_group": "Pm-3m", "property": "Seebeck coefficient against doping and temperature", "of": {"carriers": "electrons"}, "method": {"name": "Boltzmann equation at a constant relaxation time, on HSE06's bands with spin–orbit coupling, as our own script fitted them to its levels and r²SCAN's", "program": "The DFT code and BoltzTraP2 26.3.1", "known_error": "In our only tests with gaps over 1 eV in r²SCAN, on three oxides and TiCoSb, whose gaps reach 2.2 eV, it fell short of all 14 measured coefficients, typically by a third."}, "notes": ["BoltzTraP2 interpolated the bands from 43 k-points that symmetry leaves distinct, and misses further points near the edges by about 1 meV.", "Each mass is that of one parabolic band with as many electrons and the same conductivity or Seebeck coefficient.", "While one sign of carrier conducts, the coefficient depends on how the relaxation time changes with energy, and not on its length. The second set of values has scattering in proportion to the density of states, which in doped crystals missed measurements by more, nearly always falling short, and sometimes had the wrong sign.", "Doping only moves the Fermi level in the static crystal's bands, which is crude at 10²¹ per cm³. Phonon drag and polarons are left out, and whether the crystal can be so doped or so heated isn't calculated.", "The remaining notes are on the crystal's structure and ground state.", "A real form can lie above another if it is made at high pressure or temperature. DFT can also misrank two forms, as r²SCAN puts rutile above anatase, and hcp Co above bcc.", "Without spin–orbit coupling, the gap in r²SCAN+rVV10 of a halide of Tl or Pb is typically about 10% too narrow.", "With spin–orbit coupling a gap in r²SCAN+rVV10 is usually too narrow, so it needn't be nearer the real one than the gap without."], "caution": "Some of these results are doubtful; see the notes after them.", "structure": {"cell": {"a": 5.627}, "sites": [["Cs", "1a", 0, 0, 0], ["Pb", "1b", 0.5, 0.5, 0.5], ["Cl", "3c", 0, 0.5, 0.5]], "relaxed_in": "r²SCAN+rVV10", "starting_structure": "a calculated one from the Materials Project"}, "values": {"net_doping_per_cm3": [1e+18, 1e+19, 1e+20, 1e+21], "seebeck_coefficient_microvolt_per_K": {"300 K": [-284, -116, -35, null], "600 K": [-379, -194, -70, null], "900 K": [-440, -250, -103, null]}, "seebeck_coefficient_with_scattering_by_density_of_states_microvolt_per_K": {"300 K": [-232, -74, -10, null], "600 K": [-319, -136, -23, null], "900 K": [-372, -183, -41, null]}, "conductivity_over_relaxation_time_1e18_per_ohm_m_s": {"300 K": [0.14, 1.3, 9.3, null], "600 K": [0.12, 1.2, 9.1, null], "900 K": [0.11, 1.1, 8.7, null]}, "undoped_seebeck_coefficient_microvolt_per_K": {"900 K": 69}, "undoped_seebeck_coefficient_with_scattering_by_density_of_states_microvolt_per_K": {"900 K": 170}, "undoped_conductivity_over_relaxation_time_1e18_per_ohm_m_s": {"900 K": 0.00043}, "undoped_carriers_of_each_sign_per_cm3": {"900 K": 1800000000000000.0}, "fermi_level_above_the_conduction_band_bottom_eV": {"300 K": [-0.02, 0.07, 0.31, null], "600 K": [-0.1, 0.04, 0.3, null], "900 K": [-0.2, -0.01, 0.28, null]}, "conductivity_mass_in_electron_masses": {"300 K": [0.21, 0.22, 0.3, null], "600 K": [0.23, 0.24, 0.31, null], "900 K": [0.26, 0.26, 0.32, null]}, "seebeck_mass_in_electron_masses": {"300 K": [0.19, 0.2, 0.25, null], "600 K": [0.21, 0.21, 0.26, null], "900 K": [0.22, 0.23, 0.27, null]}, "highest_power_factor_over_relaxation_time_1e10_W_per_m_K2_s": {"300 K": 1.7, "600 K": 4.8, "900 K": 9.8}, "doping_at_that_power_factor_per_cm3": {"300 K": 8e+18, "600 K": 3e+19, "900 K": 3e+20}, "seebeck_coefficient_at_that_power_factor_microvolt_per_K": {"300 K": -130, "600 K": -130, "900 K": -70}, "with_a_coefficient_of_at_least_100_microvolt_per_K": {"highest_power_factor_over_relaxation_time_1e10_W_per_m_K2_s": {"900 K": 9.3}, "doping_at_that_power_factor_per_cm3": {"900 K": 1e+20}, "seebeck_coefficient_at_that_power_factor_microvolt_per_K": {"900 K": -100}}, "gap_of_these_bands_eV": 1.37}, "ground_state": {"method": "r²SCAN+rVV10", "program": "dft", "energy_above_hull_meV_per_atom": 27, "magnetic_order": "none"}, "notes_on_the_results": {"notes": ["The bands are r²SCAN's, corrected by a fit to HSE06's own levels at 32 k-points. Near the edges the fit misses a point that is left out of it by about 1 meV, on average.", "The bands have a gap of 1.37 eV, against a gap of 1.07 eV in r²SCAN with spin–orbit coupling.", "Within 0.3 eV of their bottom, the conduction bands have minima at R (one valley). Valleys with a barrier of under 15 meV between them count as one.", "The undoped values hang on the gap, and the coefficient above all on the assumption that electrons and holes have the same relaxation time. At 900 K they hold only for a perfect crystal, since a real one's defects can outnumber so few carriers. At 300 and 600 K the gap is too wide for the sums to give them.", "A null Seebeck coefficient at one doping is where the Fermi level would lie over 0.5 eV beyond the gap, which wasn't calculated.", "The highest power factor is sought among the dopings of 10¹⁷ to 10²¹ per cm³ that give the coefficient the carriers' own sign, and leave the Fermi level within 0.5 eV of the gap. At 900 K it is still rising at one of those limits. At 900 K its coefficient is under 100 μV/K in size, so the carriers' own conduction of heat would leave a poor thermoelectric.", "The remaining notes are on the crystal's structure and ground state.", "Another structure of this formula, one built by analogy with a form of CsPbBr₃, in space group Pnma, lies 17 meV per atom below the crystal."]}, "run_times": {"this_property": ["r²SCAN single point, 2 runs (5 atoms): 5 s (54 k-points) and 6 s (256 k-points) on 4 vCPUs (AMD EPYC).", "r²SCAN single point with band energies, 2 runs (5 atoms, 54 k-points): 6 s (bands at 11 k-points) and 8 s (bands at 36 k-points) on 4 vCPUs (AMD EPYC).", "r²SCAN+SOC single point with band energies, 5 runs (5 atoms, 54 k-points): from 12 s (bands at 2 k-points) to 25 s (bands at 31 k-points) on 4 vCPUs (Intel Xeon), summing to 82 s.", "Gaussian-process model of a hybrid's correction to the bands, 2 runs: 2 s each on 4 vCPUs (AMD EPYC).", "HSE06+SOC single point with band energies (5 atoms, 32 k-points, bands at 26 k-points, light settings): 53 s on 16 vCPUs (Intel Xeon).", "BoltzTraP2, band interpolation and Boltzmann transport (5 atoms, 2 bands, 43 irreducible k-points): 7 s on 4 vCPUs (AMD EPYC).", "BoltzTraP2, band interpolation and search for valleys (5 atoms, 2 bands, 43 irreducible k-points): 8 s on 4 vCPUs (AMD EPYC).", "Together these used 23 vCPU-minutes."]}}